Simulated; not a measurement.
{"formula": "Bi4V2O11", "space_group": "Cm", "property": "band gap under pressure", "method": {"name": "r²SCAN, from cells of slightly less and more volume with the shape and atoms relaxed, at 0 K", "program": "dft", "known_error": "In our tests of r²SCAN on nine mostly stiff crystals without moments, the gap's dE/d ln V was on average 1.0 eV from the measured one and its dE/dP 7 meV per GPa, though a soft crystal's error per GPa can be many times that."}, "notes": ["The slopes leave out spin–orbit coupling, which can change them.", "The remaining notes are on the crystal's structure and ground state.", "With spin–orbit coupling a gap in r²SCAN is usually too narrow, so it needn't be nearer the real one than the gap without."], "caution": "Some of these results are doubtful; see the notes after them.", "values": {"gap_slope_with_pressure_meV_per_GPa": null, "gap_slope_with_log_volume_eV": null, "least_direct_gap_slope_with_log_volume_eV": null, "hydrostatic_bulk_modulus_GPa": 49.1}, "structure": {"cell": {"a": 5.679, "b": 15.155, "c": 5.63, "beta": 92.2}, "sites": [["Bi", "4b", 0, 0.1612, 0], ["Bi", "4b", 0.0707, 0.3237, 0.4774], ["V", "2a", 0.0725, 0, 0.5127], ["V", "2a", 0.5022, 0, 0.9422], ["O", "2a", 0.2795, 0, 0.1187], ["O", "2a", 0.3732, 0, 0.6434], ["O", "2a", 0.9185, 0, 0.7547], ["O", "4b", 0.132, 0.3988, 0.9979], ["O", "4b", 0.3007, 0.2471, 0.2247], ["O", "4b", 0.3203, 0.2502, 0.7071], ["O", "4b", 0.4915, 0.4024, 0.3818]], "relaxed_in": "r²SCAN", "starting_structure": "a calculated one from the Materials Project"}, "ground_state": {"method": "r²SCAN", "program": "dft", "energy_above_hull_meV_per_atom": 17, "band_gap_eV": 2.83, "band_gap_with_spin_orbit_eV": 2.65, "magnetic_order": "none"}, "notes_on_the_results": {"notes": ["With 2% less and more volume (steps of 0.02 in ln V), and the shape and atoms relaxed, the pressure changes by +1.06 and −0.90 GPa, which is a bulk modulus of 49.1 GPa. Each 1% of volume changes a by 0.34%, b by 0.23% and c by 0.44%, and the angles too.", "The r²SCAN gap changes by −41 meV when squeezed and by +29 meV when stretched. Those make no single slope. The squeezed side alone gives a dE/d ln V of 2.04 eV and the stretched side 1.44, and neither counts as a result.", "The least direct gap changes by −49 meV when squeezed and by +19 meV when stretched. Those make no single slope. The squeezed side alone gives a dE/d ln V of 2.46 eV and the stretched side 0.94, and neither counts as a result.", "The remaining notes are on the crystal's structure and ground state.", "The crystal's relaxation began in space group P1 with 17 atoms in the primitive cell, and ended within 0.03 Å of the higher symmetry of space group Cm.", "Started from a learned potential's guess instead, DFT relaxes the crystal into another form, with space group P-1 and 14.68 Å³ per atom, which is 6 meV per atom lower.", "Such an estimate is often off by about 10 meV per atom. The estimate rests on a structure that a learned potential relaxed, and DFT didn't.", "Another structure of this formula, one from the Materials Project in space group P2_1/c, lies 11 meV per atom below the crystal.", "Without spin–orbit coupling, a wide gap in r²SCAN of an oxide of Bi is typically within about 10% of the measured edge of absorption."]}, "run_times": {"this_property": ["r²SCAN relaxation in a fixed cell, 11 runs (17 atoms, 196 k-points): from 31 s (1 step) to 96 s (8 steps) on 16 vCPUs (AMD EPYC), summing to 12 min.", "r²SCAN single point with band energies, 3 runs (17 atoms, 48 k-points, bands at 97 k-points): 14 to 17 s each on 16 vCPUs (AMD EPYC), summing to 47 s.", "Together these used 3.4 vCPU-hours."]}}